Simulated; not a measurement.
{"formula": "Cs3KAu2As2", "space_group": "Pm", "property": "spin–orbit splittings at the band edges", "method": {"name": "r²SCAN with spin–orbit coupling", "program": "dft", "known_error": "In our tests on 11 semiconductors with no atom heavier than tellurium, r²SCAN's split-off energies were typically 5% under the measured ones (in Carrier and Wei, arXiv:cond-mat/0403409), while its gaps are usually too narrow, and its spin splittings have had only one test against measurement (Sakano et al., arXiv:1205.3005)."}, "notes": ["The bands, and so the gap, were made self-consistent with spin–orbit coupling, with no atom moved.", "Coordinates of k are in the reciprocal axes of the conventional cell."], "caution": "The crystal's structure or ground state is in some doubt; see the notes after the results.", "structure": {"cell": {"a": 6.416, "b": 6.513, "c": 6.89, "beta": 108.83}, "sites": [["Cs", "1a", 0, 0, 0], ["Cs", "1a", 0.3582, 0, 0.6701], ["Cs", "1b", 0.082, 0.5, 0.3337], ["K", "1b", 0.732, 0.5, 0.6516], ["Au", "2c", 0.5403, 0.2486, 0.1758], ["As", "1a", 0.7748, 0, 0.4285], ["As", "1b", 0.3318, 0.5, 0.9102]], "relaxed_in": "r²SCAN+rVV10", "starting_structure": "a calculated one from the Open Quantum Materials Database"}, "values": {"r²SCAN_gap_without_the_coupling_eV": 1.04, "r²SCAN_gap_with_the_coupling_eV": 0.97, "valence_top_at": "near k = (0.01, 0.01, 0.03)", "conduction_bottom_at": "near k = (0.01, 0.01, 0.48)", "valence_spin_splitting_meV": 9, "valence_spin_splitting_coefficient_α_eV_Å": 0.13, "conduction_spin_splitting_meV": 6, "conduction_spin_splitting_coefficient_α_eV_Å": 0.2}, "ground_state": {"method": "r²SCAN+rVV10", "program": "dft", "energy_above_hull_meV_per_atom": 14, "magnetic_order": "none"}, "notes_on_the_results": {"notes": ["Without the coupling, neither edge is a threefold level that lies clear of the other bands, so no split-off energy is given.", "Spins at the valence edge: the band's two branches lie 8.8 meV apart. The edge lies 0.037 Å⁻¹ from Γ, where time reversal makes them meet, and 2.5 meV higher than the band there. Near Γ they part by 2αk, with a linear coefficient α of 0.13 eV Å roughly along [2 0 3], 0.08 along [0 1 0], and next to nothing at right angles to both. The spins mix Rashba's pattern with Dresselhaus's. Their component along any one axis makes up at most 72% of their squared length, with each direction of k weighted by its splitting squared. Rashba's pattern makes up 26% of the spins' squared length, with the same weights.", "Spins at the conduction edge: the band's two branches lie 6.4 meV apart. The edge lies 0.017 Å⁻¹ from the zone-boundary point k = (0, 0, 0.5), where time reversal makes them meet, and under 1 meV lower than the band there. Near that point they part by 2αk, with a linear coefficient α of 0.20 eV Å along [0 0 1], 0.05 along [0 1 0], and next to nothing at right angles to both. The spins keep mostly to one axis, along [0 1 0]. Their component along it makes up 93% of their squared length, with each direction of k weighted by its splitting squared. Rashba's pattern makes up 72% of the spins' squared length, with the same weights.", "The remaining notes are on the crystal's structure and ground state.", "At its size, the gap in r²SCAN+rVV10 is typically 20 to 40% too narrow, by our tests, and can be under half the real one."]}, "run_times": {"this_property": ["r²SCAN single point, 2 runs (8 atoms): 17 s (36 k-points) and 36 s (150 k-points) on 4 vCPUs (Intel Xeon).", "r²SCAN single point with band energies, 2 runs (8 atoms, 36 k-points): 21 s (bands at 20 k-points) and 48 s (bands at 86 k-points) on 4 vCPUs (Intel Xeon).", "r²SCAN+SOC single point with band energies (8 atoms, 36 k-points, with a search for the band edges over many further k-points): 74 s on 16 vCPUs (Intel Xeon).", "Together these used 28 vCPU-minutes."]}}